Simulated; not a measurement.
{"formula": "La2Rh4PtAs3", "space_group": "P-4m2", "property": "Bader charges", "method": {"name": "r²SCAN, with Bader's analysis of the density", "program": "our DFT code", "known_error": "In our tests on over 100 crystals, our DFT code's and VASP's mean charges of an element differed by 0.01 e in the median, and by about 0.3 e at most, in perchlorates, where our DFT code's match a calculation with all the electrons."}, "notes": ["Sites are numbered by element in the order of the structure's list, and are given only where an element's atoms differ by 0.05 e or more.", "A Bader charge is not an oxidation state: in a salt it's usually smaller, and in an alloy it also counts how the atoms share the space.", "Our own script averages the atoms' charges, and gives any maximum of the density on a bond between two like atoms of a non-metal or metalloid to those atoms.", "Electrons between the atoms, as in an electride, count as an atom's unless the density has a maximum there.", "The values leave out spin–orbit coupling."], "structure": {"cell": {"a": 4.085, "c": 11.152}, "sites": [["La", "2g", 0, 0.5, 0.2676], ["Rh", "1a", 0, 0, 0], ["Rh", "1b", 0.5, 0.5, 0], ["Rh", "2g", 0, 0.5, 0.6643], ["Pt", "1c", 0.5, 0.5, 0.5], ["As", "1d", 0, 0, 0.5], ["As", "2g", 0, 0.5, 0.8756]], "relaxed_in": "r²SCAN", "starting_structure": "a calculated one from the Alexandria database"}, "values": {"mean_charges_e": {"La": 1.58, "Rh": -0.45, "Pt": -0.67, "As": -0.23}, "charges_of_unlike_sites_e": {"Rh1": -0.31, "Rh2": -0.3, "Rh3": -0.59, "As1": -0.28, "As2": -0.2}, "mean_basin_volumes_Å3": {"La": 20.1, "Rh": 18.1, "Pt": 20.5, "As": 17.6}}, "ground_state": {"method": "r²SCAN", "program": "our DFT code", "energy_above_hull_meV_per_atom": 103, "magnetic_order": "none"}, "run_times": {"this_property": ["Our DFT code, r²SCAN single point with Bader charges (10 atoms, 432 k-points): 54 s on 4 vCPUs (Intel Xeon)."]}}